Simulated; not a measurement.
{"formula": "Cd3TeS2", "space_group": "Fdd2", "property": "dielectric response", "method": {"name": "r²SCAN perturbation theory for the field, and r²SCAN+rVV10 finite displacements for the vibrations, at 0 K", "program": "dft", "known_error": "In our tests against measurements, in r²SCAN, electronic permittivities of main-group and closed-shell compounds were typically 4% too high (65 crystals), and static ones under 20 were 4% off (85, mostly measured at room temperature)."}, "notes": ["In our tests on crystals that have gaps under 1.5 eV and no Pb or Bi, the electronic permittivity was up to 40% off.", "The indices and the reflectance, at normal incidence, hold well below the gap and above the vibrations, and the polarisability is by Clausius and Mossotti's relation. A single permittivity is a mean over directions, and the single index and the reflectance follow from the mean electronic permittivity. The principal indices are listed lowest first, and the birefringence is their spread.", "Tensors have x along a and y in the plane of a and b, and a Born tensor is that of the atom at its site's listed position, with a row for each direction of the field. An element's sites are numbered in the structure's order.", "The listed frequencies are harmonic, at Γ and transverse, with each degenerate set given once. Stability away from Γ wasn't calculated.", "The static permittivity is for a cell that keeps its shape, so it leaves out any part from a piezoelectric strain.", "The values leave out spin–orbit coupling.", "The remaining notes are on the crystal's structure and ground state.", "Without spin–orbit coupling, a narrow gap in r²SCAN+rVV10 of a compound of Sb, Te, Hg or Tl can be too wide as well as too narrow."], "caution": "Some of these results are doubtful; see the notes after them.", "structure": {"cell": {"a": 8.579, "b": 25.74, "c": 12.114}, "sites": [["Cd", "16b", 0.0005, 0.2406, 0], ["Cd", "16b", 0.0184, 0.4186, 0.5164], ["Cd", "16b", 0.0182, 0.0783, 0.511], ["Te", "16b", 0.0017, 0.3295, 0.1331], ["S", "8a", 0, 0, 0.1355], ["S", "8a", 0, 0, 0.6361], ["S", "16b", 0.0006, 0.164, 0.1334]], "relaxed_in": "r²SCAN+rVV10", "starting_structure": "a calculated one from the Alexandria database"}, "values": {"static_permittivity": 9.85, "electronic_permittivity": 6.28, "ionic_permittivity": 3.56, "refractive_index": 2.51, "principal_refractive_indices": [2.502, 2.504, 2.514], "birefringence": 0.012, "reflectance_below_the_gap": 0.185, "electronic_polarisability_Å3_per_formula_unit": 25.5, "static_permittivity_tensor": [[9.86, 0, 0], [0, 9.84, 0], [0, 0, 9.84]], "electronic_permittivity_tensor": [[6.26, 0, 0], [0, 6.27, 0], [0, 0, 6.32]], "born_charges_e": [{"site": "Cd1", "mean": 2.26, "tensor": [[2.26, -0.01, -0.01], [0, 2.28, 0.04], [0.02, 0.02, 2.24]]}, {"site": "Cd2", "mean": 2.24, "tensor": [[2.25, -0.04, 0.01], [0.03, 2.21, -0.02], [0.04, 0.02, 2.25]]}, {"site": "Cd3", "mean": 2.18, "tensor": [[2.16, 0.03, -0.01], [-0.05, 2.21, 0], [0.03, 0.05, 2.16]]}, {"site": "Te", "mean": -1.84, "tensor": [[-1.85, 0, 0], [0.05, -1.87, -0.02], [0, 0.01, -1.79]]}, {"site": "S1", "mean": -2.38, "tensor": [[-2.39, -0.21, 0], [0.1, -2.41, 0], [0, 0, -2.34]]}, {"site": "S2", "mean": -2.47, "tensor": [[-2.43, 0.21, 0], [-0.1, -2.52, 0], [0, 0, -2.45]]}, {"site": "S3", "mean": -2.41, "tensor": [[-2.42, 0.02, 0.04], [-0.07, -2.37, 0.06], [0.03, -0.09, -2.46]]}], "infrared_active_frequencies_cm-1": [28, 30, 36, 39, 39, 40, 44, 46, 49, 51, 51, 55, 57, 58, 62, 67, 69, 91, 119, 119, 124, 126, 128, 134, 145, 148, 148, 149, 149, 151, 155, 157, 157, 238, 240, 241, 242, 251, 255, 258, 259, 259, 261, 265, 269, 274, 276, 276, 278, 279, 285, 291], "permittivity_that_each_adds": [0.0, 0.0, 0.0, 0.0, 0.0, 0.0, 0.0, 0.0, 0.0, 0.0, 0.0, 0.0, 0.01, 0.01, 0.01, 0.0, 0.0, 0.0, 0.0, 0.0, 0.0, 0.0, 0.0, 0.0, 0.37, 0.49, 0.22, 0.02, 0.22, 0.0, 0.0, 0.04, 0.09, 0.62, 0.34, 0.44, 0.26, 0.01, 0.07, 0.04, 0.03, 0.01, 0.0, 0.14, 0.0, 0.0, 0.0, 0.01, 0.0, 0.02, 0.03, 0.0], "other_optical_frequencies_cm-1": [37, 42, 44, 53, 63, 87, 120, 129, 143, 149, 156, 159, 253, 262, 268, 271, 277], "highest_polar_longitudinal_frequency_cm-1": 294}, "ground_state": {"method": "r²SCAN+rVV10", "program": "dft", "energy_above_hull_meV_per_atom": 23, "magnetic_order": "none"}, "notes_on_the_results": {"notes": ["The least direct gap is only 1.18 eV in r²SCAN+rVV10, whose gaps are usually too narrow, so the electronic permittivity and the figures that grow with it may be too large. In our tests r²SCAN's ε∞ was 7% above measurement in GaAs, but 29% in Cu₂O, whose band edge has d states.", "Of the 3.56 that the ions add to the mean permittivity, 0.62 comes from the vibration at 238 cm⁻¹ (kinetic energy 83% S and 16% Cd), 0.49 from that at 148 cm⁻¹ (53% Te and 46% Cd) and 0.44 from that at 241 cm⁻¹ (82% S and 18% Cd). The lowest vibration that adds 0.1 or more is at 145 cm⁻¹ (60% Te and 39% Cd), and adds 0.37. The polar vibrations' mean frequency, weighted by what each adds and taken over inverse squares, is 186 cm⁻¹. That leaves out those under 145 cm⁻¹, which together add only 0.06.", "The lowest optical vibration's kinetic energy is 59% Cd and 37% Te, and the highest one's 87% S and 13% Cd."]}, "run_times": {"this_property": ["r²SCAN+rVV10 finite-difference Γ-point phonons with their ground state (24 atoms, 48 k-points): 10 min on 16 vCPUs (AMD EPYC).", "r²SCAN DFPT permittivity and Born charges with their ground state (24 atoms, 48 k-points, further k-points of its own for the field's response): 3.5 min on 16 vCPUs (AMD EPYC).", "Together these used 3.6 vCPU-hours."]}}